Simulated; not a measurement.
{"formula": "BaAu2Br8", "space_group": "I422", "property": "band gap", "method": {"name": "HSE06, without phonons or spin–orbit coupling, but for the values that name the coupling", "program": "dft", "known_error": "In our one test on a compound with trivalent Cu, Ag or Au, the mixed-valent AgO, HSE06's gap was a few tenths of an eV narrower than the measured one, though it often overstates other metals' gaps between d levels."}, "notes": ["HSE06's band edges were sought on its k-mesh, at points where the ground state's bands lie at or near their edges, and where its own levels pointed to a narrower gap. So a place that symmetry doesn't fix is usually taken from those bands, and is only rough.", "The change that spin–orbit coupling makes to the gap is from HSE06 made self-consistent with it.", "Coordinates of k are in the reciprocal axes of the conventional cell."], "structure": {"cell": {"a": 7.421, "c": 13.146}, "sites": [["Ba", "2a", 0, 0, 0], ["Au", "4d", 0, 0.5, 0.25], ["Br", "16k", 0.1549, 0.3185, 0.6208]], "relaxed_in": "r²SCAN+rVV10", "starting_structure": "a calculated one from the Alexandria database"}, "values": {"band_gap_eV": 1.69, "gap_type": "indirect", "valence_top_at": "near k = (0, 0, 0.89)", "conduction_bottom_at": "zone-boundary point k = (0.5, 0.5, 0)", "least_direct_gap_eV": 1.77, "least_direct_gap_at": "zone-boundary point k = (0.5, 0.5, 0)", "band_gap_with_spin_orbit_eV": 1.6, "least_direct_gap_with_spin_orbit_eV": 1.77}, "ground_state": {"method": "r²SCAN+rVV10", "program": "dft", "energy_above_hull_meV_per_atom": 25, "band_gap_eV": 0.97, "band_gap_with_spin_orbit_eV": 0.87, "magnetic_order": "none"}, "notes_on_the_results": {"notes": ["In hindsight, the test on AgO probably shows no error of HSE06's."]}, "run_times": {"this_property": ["HSE06 single point with band energies, 2 runs (11 atoms): 11 s (16 k-points, bands at 1 k-point) and 47 s (75 k-points, bands at 6 k-points) on 16 vCPUs (Intel Xeon).", "HSE06+SOC single point with band energies (11 atoms, 16 k-points, bands at 1 k-point): 96 s on 16 vCPUs (Intel Xeon).", "Together these used 41 vCPU-minutes."]}}